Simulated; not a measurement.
{"formula": "Ge8Se7S", "space_group": "P-1", "property": "point defect", "of": {"defect": "S vacancy"}, "method": {"name": "HSE06 supercell at one k-point, with the atoms relaxed from where r²SCAN+rVV10 left them after a search in PBEsol, and corrected for its size, with r²SCAN+rVV10's changes of energy in a larger supercell of 192 atoms", "program": "VASP 6.6.1, with our DFT code for the band gap and the permittivities, and pydefect 0.10.1 for the correction", "known_error": "Seven anion vacancies' levels were 0.5 eV from measured ones on average; those tests had no larger supercell and no relaxation in the hybrid."}, "notes": ["Charges from +2 to −2 were calculated, in a supercell of 96 atoms whose images lie 12.4 Å apart. There, at one mean-value k-point, away from Γ, VASP relaxed 15 defect structures with PBEsol, and then, with r²SCAN+rVV10, the best at each charge that the defect held. A relaxation stops, often at its first step in the second functional, once it is predicted to gain under 4 meV more in the first or 8 meV in the second, and that gain is counted. One that runs out of steps may have up to 50 meV left. The size correction (after Kumagai and Oba) uses a static permittivity of 17 to 22 by axis."], "caution": "Some of these results are doubtful; see the notes after them.", "values": {"host_band_gap_eV": 1.43, "stable_charges": [2, 0, -1, -2], "transition_levels": [{"charges": "+2/0", "above_valence_band_eV": 0.58, "below_conduction_band_eV": 0.85}, {"charges": "0/-1", "above_valence_band_eV": 0.87, "below_conduction_band_eV": 0.56}, {"charges": "-1/-2", "above_valence_band_eV": 1.02, "below_conduction_band_eV": 0.41}]}, "structure": {"cell": {"a": 8.805, "b": 8.805, "c": 11.539, "alpha": 73.81, "beta": 73.65, "gamma": 62.17}, "sites": [["Ge", "2i", 0.088, 0.2162, 0.1227], ["Ge", "2i", 0.0898, 0.4721, 0.6256], ["Ge", "2i", 0.1533, 0.0244, 0.8768], ["Ge", "2i", 0.1587, 0.7781, 0.3762], ["Ge", "2i", 0.3332, 0.7267, 0.6297], ["Ge", "2i", 0.3495, 0.4641, 0.1214], ["Ge", "2i", 0.4004, 0.2845, 0.8785], ["Ge", "2i", 0.409, 0.0274, 0.3754], ["Se", "2i", 0.0305, 0.5211, 0.1459], ["Se", "2i", 0.1023, 0.0964, 0.3512], ["Se", "2i", 0.1471, 0.1537, 0.6481], ["Se", "2i", 0.2808, 0.7701, 0.1469], ["Se", "2i", 0.358, 0.3437, 0.3496], ["Se", "2i", 0.3936, 0.4076, 0.6505], ["Se", "2i", 0.4698, 0.9778, 0.8529], ["S", "2i", 0.2156, 0.7361, 0.8467]], "relaxed_in": "r²SCAN+rVV10", "starting_structure": "an ordered model of a disordered alloy, made by putting other elements into a structure from the Materials Project or the Crystallography Open Database and relaxing it with the learned potential PET-OMat"}, "ground_state": {"method": "r²SCAN+rVV10", "program": "our DFT code", "energy_above_hull_meV_per_atom": 30, "magnetic_order": "none"}, "notes_on_the_results": {"notes": ["VASP then relaxed the perfect cell and five of the defect's structures in HSE06, on the same lattice but without dispersion forces. The perfect cell's atoms moved by up to 0.02 Å, which gained 0.04 eV, and the defect's structures were given the same moves beforehand. The valence-band top is the perfect cell's highest level, moved by r²SCAN's step from its k-point to the true top. The gap of 1.43 eV is HSE06's by our DFT code on r²SCAN's structure, plus the 0.02 eV by which relaxing widened it at the cell's k-point.", "With r²SCAN+rVV10, VASP also relaxed the states that are stable or nearly so in a larger supercell, of 192 atoms whose images lie 16.4 Å apart, and corrected them likewise. That changed their energies by −0.06 eV at +2, 0.00 eV at +1, −0.01 eV at 0, −0.03 eV at −1 and −0.01 eV at −2. HSE06 wasn't run in that cell, and its energies at those charges are given the same changes.", "As the Fermi level rises through the gap, the defect's charge goes from +2 to 0, then −1, then −2. (+2/0) lies 0.58 eV above the valence-band top and 0.85 eV below the conduction-band bottom. It takes more than one electron at once (negative U), and there the charge +1 lies 0.11 eV higher. (0/−1) lies 0.87 eV above the valence-band top and 0.56 eV below the conduction-band bottom. (−1/−2) lies 1.02 eV above the valence-band top and 0.41 eV below the conduction-band bottom.", "Counting from the valence-band top, the study from r²SCAN+rVV10's energies, in HSE06's gap of 1.41 eV on r²SCAN's structure, has (+2/0) at 0.42 eV; (0/−1) at 0.81 eV; (−1/−2) at 0.98 eV.", "At a charge of +2, its 3 nearest Ge (at first 2.43 Å away) move by 0.6 to 0.9 Å outwards. At a charge of 0, its 3 nearest Ge (at first 2.43 Å away) move about 0.35 Å inwards. At a charge of −1, with one unpaired electron and 42% of the atoms' spin on one Ge, one Ge atom nearby moves 1.9 Å towards the site, and then has 2 Ge at 2.56 to 2.64 Å and 1 Se at 2.60 Å. At a charge of −2, one Ge atom nearby moves 1.9 Å, into the empty site, and then has 2 Ge at 2.57 to 2.60 Å and 1 Se at 2.71 Å.", "The defect's own relaxation in HSE06 gained 0.02 eV at +2, 0.02 eV at +1, 0.01 eV at 0, 0.02 eV at −1 and 0.03 eV at −2.", "The following capture's numbers are only for information, and aren't settled, since one of its two states isn't counted as stable. At a charge of +2 the defect can capture an electron from the conduction-band bottom, which frees 0.75 eV. The atoms then rearrange, by 16.9 amu^½ Å in mass-weighted distance, and give 0.49 eV to phonons, so the emission peaks at 0.26 eV. Of that relaxation, 0.03 eV is the correction for the cell's size, mostly for the ions' polarisation beyond it. The motion and its forces are only those within the cell. An atom moves by 1.5 Å or more, so that distance is too long if a like site lies nearer. By the forces that set off that motion, the phonons' mean energy is 7 meV, and so the Huang–Rhys factor is 65. That makes the band 0.14 eV wide at half its height in the cold, and 0.37 eV at 300 K. The two states' parabolas cross 0.04 eV up, which is the classical barrier to capture without light. Any error in HSE06's gap passes into these energies. This capture is at the level (+2/+1), 0.68 eV above the valence-band top and 0.75 eV below the conduction-band bottom. That isn't among the levels above, since the state at a charge of +1 misses being stable by 0.11 eV where it comes nearest. In that state, with one unpaired electron and 66% of the atoms' spin on two Ge, one Ge atom nearby moves 1.0 Å towards the site, and then has 2 Se at 2.49 to 2.54 Å and 1 Ge at 2.81 Å, while one other Ge atom moves 0.6 Å away from the site.", "At a charge of −2 it has in effect become Ge on S's site beside a vacancy of Ge. No barrier to that change was calculated, so a plain vacancy may persist, with other levels. Only the nearest neighbours are listed, so longer bonds may be left out.", "The charge −1 is stable by only 0.08 eV, which is within this method's error, so it may not be stable at all.", "The remaining notes are on the crystal's structure and ground state.", "At its size, the gap in r²SCAN+rVV10 is typically 20 to 40% too narrow, by our tests, and can be under half the real one."]}, "run_times": {"this_property": ["Our DFT code, r²SCAN single point, 2 runs (32 atoms): 56 s (18 k-points) and 95 s (60 k-points) on 4 vCPUs (Intel Xeon).", "Our DFT code, r²SCAN single point with band energies (32 atoms, 18 k-points, bands at 68 k-points): 4 s on one H100 GPU.", "Our DFT code, r²SCAN single point with band energies, 2 runs (32 atoms): 54 s (32 k-points, bands at 4 k-points) and 77 s (18 k-points, bands at 52 k-points) on 4 vCPUs (Intel Xeon 6975P-C).", "Our DFT code, HSE06 single point with band energies (32 atoms, 12 k-points, bands at 9 k-points): 14 min on 32 vCPUs (Intel Xeon).", "Our DFT code, r²SCAN DFPT Γ-point phonons, permittivity and Born charges with their ground state (32 atoms, 48 k-points, 100-point k-mesh for the density and further k-points of its own for the field's response): 9.6 min on 32 vCPUs (AMD EPYC).", "pydefect, finite-size charge corrections, 24 runs: 2 to 4 s each on 4 vCPUs, summing to 66 s.", "Its runs, timed or not, include those on the perfect crystal, and the semilocal search for the defect's structures."]}}